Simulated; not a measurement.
{"material": "amorphous C₇₀H₁₇Si₁₃ at 2.682 g/cm³", "family": "covalent amorphous films", "design": {"base": "C", "second": "Si", "second_percent": 13, "third": "H", "third_percent": 17, "fourth": null, "fourth_percent": 0, "packing": 96}, "nominal_atomic_percent": {"C": 70.0, "H": 17.0, "Si": 13.0}, "method": "One cell of this glass, which learned potentials quenched from the melt and DFT then relaxed. One cell's values scatter about the glass's. Springs hindered gas molecules from forming while it was hot, and where there is Si they also hinder any O from bonding to C or H. The density is an input. So fast a quench leaves far more dangling bonds than a real film has, and the composition may really crystallise or unmix. VASP then calculated the cells in r²SCAN+rVV10 at one k-point, without spin. A cell counts as relaxed if no force is over 0.15 eV/Å. A learned potential proposes how the ions follow a strain or a field, and directions in which it slides are pinned. That can leave one cell's modulus a fifth too high. The moduli are Voigt's averages, an upper bound. Neighbours are counted within 0.4 Å of the sum of their covalent radii but not across four-membered rings, and their means are over the atoms other than hydrogen. The mean bond length averages each kind of bond's median, and leaves out bonds to hydrogen. The formation energy is from the elements' crystals and molecules, whose runs had their own cutoff and k-meshes, with no correction. The electrons' responses are plain r²SCAN's. The spectrum is of independent electrons on a finer mesh, with the empty bands raised by HSE06's shift. The index is at 633 nm, from ε∞ in a finite field, with that spectrum's dispersion. A defect's absorption can pull a cell's index below √ε∞.", "check_against_measurements": {"summary": "Against measurements on deposited films, at their measured densities, this method's mean error, and its root-mean-square error in a change, were: Young's modulus 15% high and 31% (9 cases, and 4 with no value); index 31% high and 76% (10 cases, and 7 with no value); dielectric constant κ 4% low and 23% (13 cases, and 1 with no value). Over amorphous materials of all sorts, they were 1% high and 2% for 50 bond lengths, and 1% high and 13% for 53 coordination numbers. The index did no better than predicting no change. No formation energy or thermal conductivity was compared.", "properties": {"Young's modulus": {"bar": "missed, with an error in a change of 31%, against a bar of 22% and 143% for predicting no change", "least_change_taken_as_resolved": "37%"}, "dielectric constant κ": {"bar": "missed, with an error in a change of 23%, against a bar of 15% and 40% for predicting no change", "least_change_taken_as_resolved": "27%"}, "mean bond length": {"bar": "missed, with an error in a change of 2.7% among films, against a bar of 2% and 22% for predicting no change", "least_change_taken_as_resolved": "4%"}, "mean coordination number": {"bar": "missed, with an error in a change of 13% (15% among films), against a bar of 10% and 69% for predicting no change", "least_change_taken_as_resolved": "17%"}}, "failed": {"refractive index": "an error in a change of 76%, against a bar of 3.5% and 18% for predicting no change"}}, "atoms_in_the_cell": {"C": 81, "H": 20, "Si": 15}, "density_g_per_cm3": 2.682, "youngs_modulus_gpa": 323.623, "mean_coordination": 3.625, "mean_bond_length_angstrom": 1.641, "formation_energy_ev_per_atom": 0.413, "pressure_gpa": 10.652, "bulk_modulus_gpa": 206.199, "shear_modulus_gpa": 130.659, "hse06_gap_between_levels_at_gamma_ev": 0.965, "failures": ["It gave no response to a field. Its ε∞ was very uneven or far too large, as a level in the gap can make it, and is left out."], "structure_from_the_learned_potential": {"cubic_cell_side_angstrom": 9.567, "positions_angstrom": {"C": [[6.36, 2.421, 8.689], [4.814, 2.164, 3.114], [2.939, 2.444, 7.074], [5.962, 2.734, 6.064], [8.286, 0.697, 6.747], [7.423, 6.313, 5.093], [1.763, 2.399, 3.268], [8.24, 8.578, 4.826], [8.517, 4.731, 9.332], [4.162, 2.721, 7.98], [4.576, 8.65, 5.768], [0.59, 3.283, 2.644], [3.988, 1.439, 2.075], [3.903, 5.248, 2.84], [8.027, 0.987, 8.064], [9.501, 3.657, 7.293], [2.135, 8.6, 4.155], [1.252, 4.331, 7.468], [4.953, 3.615, 5.224], [0.603, 8.046, 9.323], [9.446, 6.972, 2.539], [0.405, 5.119, 0.089], [8.585, 3.606, 8.367], [9.077, 9.365, 4.071], [6.635, 5.639, 7.365], [5.54, 8.33, 7.968], [0.578, 3.288, 4.971], [7.993, 2.711, 1.075], [7.264, 2.64, 3.782], [4.624, 7.135, 7.533], [2.778, 3.015, 4.198], [2.007, 3.822, 5.156], [5.595, 2.567, 7.525], [7.919, 4.169, 1.04], [9.159, 1.227, 4.402], [1.94, 1.549, 7.906], [6.235, 8.564, 2.095], [5.129, 5.674, 7.483], [4.538, 1.831, 0.721], [4.127, 2.797, 4.223], [8.43, 1.778, 5.732], [8.077, 8.919, 6.202], [1.804, 1.373, 0.934], [0.319, 1.461, 0.865], [3.717, 2.071, 9.225], [8.359, 1.681, 3.223], [9.306, 2.978, 6.117], [6.139, 2.356, 2.837], [5.265, 5.235, 3.276], [9.449, 4.056, 3.777], [7.484, 4.676, 2.257], [7.066, 8.126, 8.279], [2.398, 3.831, 6.616], [4.526, 9.152, 4.462], [0.929, 1.863, 4.453], [7.29, 6.592, 6.451], [9.169, 2.266, 1.981], [2.559, 2.036, 2.042], [7.678, 7.382, 4.285], [7.162, 4.887, 4.716], [5.828, 2.089, 0.422], [6.379, 5.656, 2.347], [5.272, 9.351, 6.863], [7.557, 9.427, 8.906], [2.027, 8.575, 8.929], [5.714, 4.663, 4.446], [2.407, 1.766, 9.259], [7.894, 4.098, 3.605], [6.742, 2.03, 1.507], [1.478, 4.988, 8.631], [7.85, 2.396, 8.733], [4.924, 8.432, 1.683], [3.505, 8.962, 3.613], [3.801, 9.388, 2.166], [4.123, 7.44, 6.15], [7.06, 2.319, 5.297], [7.585, 7.867, 6.947], [4.396, 7.285, 0.891], [1.987, 9.562, 7.707], [3.269, 6.393, 5.588], [2.796, 5.44, 9.14]], "H": [[5.152, 8.765, 8.887], [2.793, 3.06, 1.707], [7.947, 6.988, 0.784], [5.414, 0.101, 4.13], [4.621, 0.556, 7.263], [3.286, 1.896, 6.197], [0.927, 7.613, 6.594], [0.924, 1.859, 7.71], [7.459, 4.364, 5.61], [0.17, 2.095, 9.566], [0.092, 7.681, 8.422], [2.815, 9.332, 7.041], [1.885, 9.435, 4.814], [1.537, 1.401, 5.227], [1.079, 9.315, 7.165], [6.144, 0.3, 6.504], [1.092, 3.936, 1.955], [6.732, 0.207, 9.511], [7.011, 4.625, 7.291], [0.716, 4.321, 0.744]], "Si": [[7.436, 0.349, 2.235], [0.724, 8.572, 2.925], [8.998, 9.364, 0.552], [1.612, 7.195, 5.373], [0.475, 5.866, 3.86], [3.947, 4.854, 6.301], [4.391, 4.533, 8.833], [2.231, 9.144, 1.173], [5.61, 5.835, 0.715], [7.335, 6.336, 8.999], [3.344, 7.243, 8.862], [7.477, 7.183, 2.468], [0.8, 6.656, 1.031], [2.673, 5.398, 4.102], [3.056, 6.071, 1.454]]}}, "structure_relaxed_by_dft": {"cubic_cell_side_angstrom": 9.567, "positions_angstrom": {"C": [[6.364, 2.423, 8.722], [4.8, 2.121, 3.158], [2.951, 2.47, 7.094], [5.965, 2.73, 6.094], [8.311, 0.723, 6.787], [7.455, 6.31, 5.139], [1.761, 2.377, 3.293], [8.119, 8.635, 4.851], [8.762, 4.448, 9.478], [4.164, 2.767, 8.021], [4.541, 8.633, 5.694], [0.566, 3.234, 2.667], [3.975, 1.422, 2.092], [3.904, 5.191, 2.806], [7.998, 1.001, 8.096], [9.556, 3.647, 7.324], [2.027, 8.571, 4.103], [1.294, 4.325, 7.5], [4.958, 3.591, 5.267], [0.604, 8.111, 9.232], [9.307, 6.965, 2.459], [0.47, 5.152, 0.089], [8.699, 3.52, 8.462], [8.927, 9.454, 4.032], [6.726, 5.678, 7.465], [5.457, 8.454, 7.903], [0.596, 3.297, 4.989], [7.967, 2.634, 1.131], [7.242, 2.577, 3.835], [4.613, 7.182, 7.508], [2.784, 3.016, 4.217], [2.018, 3.853, 5.155], [5.611, 2.563, 7.561], [7.995, 4.104, 1.079], [9.171, 1.254, 4.48], [1.959, 1.553, 7.905], [6.254, 8.507, 2.04], [5.183, 5.724, 7.491], [4.527, 1.867, 0.763], [4.128, 2.76, 4.266], [8.445, 1.81, 5.782], [8.07, 8.96, 6.228], [1.803, 1.349, 0.952], [0.324, 1.466, 0.876], [3.706, 2.095, 9.255], [8.375, 1.625, 3.268], [9.321, 3.014, 6.147], [6.127, 2.305, 2.889], [5.27, 5.197, 3.298], [9.446, 4.025, 3.79], [7.506, 4.607, 2.287], [6.937, 8.237, 8.268], [2.42, 3.846, 6.628], [4.465, 9.076, 4.371], [0.948, 1.862, 4.502], [7.353, 6.617, 6.503], [9.158, 2.21, 2.025], [2.554, 2.01, 2.062], [7.607, 7.412, 4.343], [7.162, 4.874, 4.752], [5.818, 2.081, 0.464], [6.402, 5.596, 2.378], [5.24, 9.401, 6.73], [7.506, 9.469, 8.93], [2.039, 8.599, 8.882], [5.705, 4.662, 4.48], [2.412, 1.756, 9.269], [7.887, 4.034, 3.65], [6.721, 1.973, 1.561], [1.524, 4.995, 8.652], [7.844, 2.359, 8.797], [4.915, 8.408, 1.661], [3.426, 8.908, 3.551], [3.797, 9.365, 2.122], [4.11, 7.437, 6.123], [7.054, 2.289, 5.33], [7.582, 7.903, 6.984], [4.387, 7.265, 0.9], [2.052, 0.017, 7.671], [3.251, 6.386, 5.566], [2.813, 5.477, 9.176]], "H": [[5.025, 8.926, 8.797], [2.779, 3.042, 1.733], [8.458, 6.737, 0.083], [5.369, 9.542, 3.994], [4.621, 0.669, 7.049], [3.321, 1.919, 6.225], [0.893, 7.624, 6.568], [0.932, 1.833, 7.723], [7.436, 4.353, 5.659], [0.194, 2.163, 0.062], [0.086, 7.737, 8.337], [2.921, 9.38, 7.051], [1.785, 9.417, 4.752], [1.569, 1.413, 5.28], [1.184, 9.311, 7.067], [6.141, 0.284, 6.338], [1.04, 3.85, 1.921], [6.69, 0.266, 9.544], [7.091, 4.661, 7.392], [0.94, 4.55, 0.872]], "Si": [[7.432, 0.286, 2.178], [0.592, 8.585, 2.878], [9.015, 9.378, 0.512], [1.569, 7.168, 5.343], [0.472, 5.838, 3.773], [3.974, 4.866, 6.31], [4.389, 4.588, 8.814], [2.235, 9.132, 1.124], [5.584, 5.802, 0.781], [7.153, 6.576, 9.046], [3.346, 7.25, 8.853], [7.391, 7.143, 2.568], [0.763, 6.753, 0.969], [2.682, 5.409, 4.054], [3.03, 6.087, 1.486]]}}, "run_times": ["melt and quenches on learned NEPs in LAMMPS, and an anneal on PET-MAD-S 1.6, 6 runs (111 to 117 atoms): 7,391 to 11,883 s each on 4 vCPUs (AMD EPYC).", "r²SCAN+rVV10 relaxation in VASP, 4 runs (111 to 117 atoms): 304 to 601 s each on 16 vCPUs (AMD EPYC, Intel Xeon).", "r²SCAN response to a field in VASP, with no result: 38 s on 16 vCPUs (AMD EPYC).", "r²SCAN+rVV10 elastic constants in VASP, 4 runs (111 to 117 atoms): 613 to 1,015 s each on 16 vCPUs (AMD EPYC, Intel Xeon).", "HSE06 levels in VASP, 4 runs (111 to 117 atoms): 51 to 160 s each on 16 vCPUs (AMD EPYC, Intel Xeon).", "r²SCAN optical spectrum in VASP, 4 runs (111 to 117 atoms): 209 to 330 s each on 16 vCPUs (AMD EPYC, Intel Xeon).", "r²SCAN response to a field in VASP, 3 runs (111 to 117 atoms): 694 to 2,017 s each on 16 vCPUs (AMD EPYC, Intel Xeon).", "r²SCAN+rVV10 force constants in VASP, 2 runs (116 to 117 atoms): 696 to 829 s each on 16 vCPUs (AMD EPYC).", "a step, with no result: 6,719 s on 16 vCPUs (AMD EPYC)."]}